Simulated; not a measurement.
{"formula": "Au5Zn4", "space_group": "Immm", "property": "plasma frequency and Fermi velocity", "method": {"name": "r²SCAN", "program": "The DFT code and BoltzTraP2 26.3.1", "known_error": "In our tests on 28 metals, its plasma frequencies missed the measured ones by 13% in the median and were mostly too high, most of all in the magnets Fe and FeSn, at 1.7 and 2.6 times the measured."}, "notes": ["BoltzTraP2 interpolated the bands from 1701 irreducible k-points. The sums over the Fermi surface are at 300 K, without spin–orbit coupling. The plasma frequency is Drude's, unscreened. All electrons are taken to have one mean free path λ, which isn't calculated. Correlations that make electrons heavier are left out."], "values": {"plasma_frequency_eV": 7.76, "rms_fermi_velocity_1e5_m_per_s": 12.2, "resistivity_times_mean_free_path_1e-16_ohm_m2": 10.3, "lowest_plasma_frequency_eV": 7.42, "highest_plasma_frequency_eV": 8.09, "resistivity_times_mean_free_path_along_best_axis_1e-16_ohm_m2": 9.44, "resistivity_times_mean_free_path_along_worst_axis_1e-16_ohm_m2": 11.0}, "structure": {"cell": {"a": 3.487, "b": 8.651, "c": 9.538}, "sites": [["Au", "2a", 0, 0, 0], ["Au", "4g", 0, 0.3337, 0], ["Au", "4i", 0, 0, 0.3035], ["Zn", "8l", 0, 0.3239, 0.3395]], "relaxed_in": "r²SCAN", "starting_structure": "a calculated one from the Alexandria database"}, "ground_state": {"method": "r²SCAN", "program": "dft", "energy_above_hull_meV_per_atom": 40, "magnetic_order": "none"}, "notes_on_the_results": {"notes": ["The plasma frequency is 8.09 eV along b, 7.76 along a and 7.42 along c, with a root mean square of 7.76. On their own k-mesh, these sums have 0.25 states per eV and atom at the Fermi level.", "The resistivity times λ is 9.44 × 10⁻¹⁶ Ω m² along b, 10.5 along a and 11.0 along c, with a harmonic mean of 10.3.", "The remaining notes are on the crystal's structure and ground state.", "Another structure of this formula, one from Alexandria in space group P6_3/mcm, lies 15 meV per atom below the crystal."]}, "run_times": {"this_property": ["r²SCAN single point with band energies (9 atoms, 288 k-points, bands at 114 k-points): 69 s on 4 vCPUs (Intel Xeon).", "r²SCAN single point with band energies, 7 runs (9 atoms, 288 k-points): from 13 s (bands at 850 k-points) to 30 s (bands at 851 k-points) on 16 vCPUs, summing to 2.5 min.", "BoltzTraP2, band interpolation and Boltzmann transport, 4 runs (9 atoms, 5 bands): from 10 s (244 irreducible k-points) to 28 s (1,701 irreducible k-points) on 4 vCPUs (AMD EPYC), summing to 62 s.", "Together these used 48 vCPU-minutes."]}}